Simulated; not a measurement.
{"formula": "Ra2Nb2O7", "space_group": "Cmc2_1", "property": "relaxed structure and formation energy", "method": {"name": "r²SCAN", "program": "dft", "known_error": "On oxides and halides in our tests, it missed measured formation enthalpies by 0.07 eV per atom and volumes by 1% on average."}, "notes": ["The values with spin–orbit coupling rest on a further run, with no atom moved. All the others leave it out.", "The hull is built from a list of measured and predicted phases of these elements, in the same method. Most of those were relaxed by a learned potential and then loosely by DFT, which in a few left the potential's cell as it was.", "In our tests the cohesive energies of 22 transition metals missed by 0.4 eV per atom on average, and a compound carries its elements' errors in proportion.", "A label such as Ra1 counts that element's sites, in the structure's order.", "The formation energy is relative to bcc Ra, bcc Nb and O₂ molecules.", "Our list of phases has no other structure of this formula, so none was compared.", "Nearly all the compounds of Ra from which the hull is built are copies of like elements' compounds, so a missing competing phase is likelier than usual.", "Radium has no stable isotope, so this crystal is radioactive.", "In a wide-gap oxide of Ti, V, Nb, Ta, Mo or W, the gap in r²SCAN is typically 0 to 15% below the measured edge of absorption, by our tests."], "caution": "Some of these results are doubtful; see the notes after them.", "structure": {"cell": {"a": 3.996, "b": 27.811, "c": 6.347}, "sites": [["Ra", "4a", 0, 0.0497, 0], ["Ra", "4a", 0, 0.1994, 0.3841], ["Nb", "4a", 0, 0.3358, 0.4132], ["Nb", "4a", 0, 0.4322, 0.988], ["O", "4a", 0, 0.0594, 0.5272], ["O", "4a", 0, 0.1526, 0.9561], ["O", "4a", 0, 0.2869, 0.6115], ["O", "4a", 0, 0.2992, 0.1808], ["O", "4a", 0, 0.386, 0.7847], ["O", "4a", 0, 0.4036, 0.2762], ["O", "4a", 0, 0.4889, 0.8232]], "relaxed_in": "r²SCAN", "before_relaxation": {"source": "a guess, made by putting other elements into another crystal's structure, with its cell estimated from like compounds, by learned potentials and a fit to DFT's volumes", "space_group": "Cmc2_1", "cell": {"a": 4.057, "b": 27.683, "c": 6.283}, "sites": [["Ra", "4a", 0, 0.0517, 0], ["Ra", "4a", 0, 0.2029, 0.3981], ["Nb", "4a", 0, 0.337, 0.4282], ["Nb", "4a", 0, 0.4256, 0.9691], ["O", "4a", 0, 0.0741, 0.4851], ["O", "4a", 0, 0.1545, 0.9522], ["O", "4a", 0, 0.2878, 0.629], ["O", "4a", 0, 0.2986, 0.1947], ["O", "4a", 0, 0.3857, 0.7298], ["O", "4a", 0, 0.4042, 0.2657], ["O", "4a", 0, 0.4864, 0.8515]]}}, "values": {"formation_energy_eV_per_atom": -3.099, "energy_above_hull_meV_per_atom": 14, "cohesive_energy_eV_per_atom": 6.34, "band_gap_eV": 3.4, "gap_is_direct": false, "least_direct_gap_eV": 4.03, "density_g_per_cm3": 7.06, "volume_Å3_per_atom": 16.03, "magnetic_order": "none", "formation_energy_with_spin_orbit_eV_per_atom": -3.098, "band_gap_with_spin_orbit_eV": 3.39, "least_direct_gap_with_spin_orbit_eV": 3.97, "dimensions_of_bonding": 3, "is_polar": true, "nearest_neighbours_Å": {"Nb–O": 1.79, "Ra–O": 2.67}, "neighbours": {"Ra1": "12 O at 2.77 to 3.36 Å [RaO₁₂ cuboctahedron]", "Ra2": "9 O at 2.67 to 3.17 Å", "Nb1 and Nb2": "5 O at 1.79 to 2.08 Å [NbO₅ square pyramid; more O from 2.74 Å]", "O1": "2 Nb at 2.03 Å (161° apart) and 3 Ra (1 at 3.01, 1 at 3.04 and 1 at 3.36 Å)", "O2 and O6": "2 Nb at 1.99 to 2.08 Å (138 to 156° apart) and 2 Ra at 2.77 to 3.01 Å", "O3 and O4": "1 Nb at 1.79 to 1.85 Å and 3 Ra at 2.67 to 3.06 Å", "O5 and O7": "1 Nb at 1.82 to 1.89 Å and 4 Ra at 2.85 to 3.23 Å"}, "shortest_distances_of_other_pairs_Å": {"Ra–Nb": 3.72, "Nb–Nb": 3.8, "Ra–Ra": 4.0}, "lowest_mixture_of_other_formulas": [{"formula": "Ra5Nb4O15", "space_group": "P-3m1", "share_of_atoms": 0.727, "formation_energy_eV_per_atom": -3.122, "structure_is_by_analogy": true}, {"formula": "RaNb2O6", "space_group": "C222_1", "share_of_atoms": 0.273, "formation_energy_eV_per_atom": -3.088, "structure_is_by_analogy": true}], "energy_above_that_mixture_meV_per_atom": 14}, "notes_on_the_results": {"notes": ["DFT reaches this structure both by itself and after a learned potential has taken the relaxation's first steps. No distortion of lower symmetry was looked for, except any that an order of spins or orbitals brings, so the crystal may be unstable against one.", "The crystal's relaxation moved far from the starting structure.", "Through its 12 O, Ra1 shares faces with 5 Ra and 2 Nb, edges with 6 Nb, and corners with 8 Ra. Through its 9 O, Ra2 shares faces with 3 Ra, edges with 4 Ra and 3 Nb, and corners with 2 Ra and 4 Nb. Through its 5 O, Nb1 shares edges with 5 Ra, and corners with 2 Ra and 3 Nb (Nb–O–Nb 138 to 156°). Through its 5 O, Nb2 shares faces with 2 Ra, edges with 4 Ra, and corners with 2 Ra and 3 Nb (Nb–O–Nb 138 to 161°).", "No moments survive from a start with parallel spins.", "The band gap is indirect, from the zone-boundary point k = (0.5, 0.5, 0) to Γ. The least direct gap lies at Γ. Here k is in the reciprocal axes of the conventional cell."]}, "run_times": {"relaxation_and_ground_state": ["The learned potential PET-MAD, first guess at the structure, which DFT may not use (22 atoms): 11 s on 4 vCPUs (AMD EPYC).", "r²SCAN single point, 4 runs (22 atoms): from 37 s (20 k-points) to 2.2 min (36 k-points, spin-polarised) on 4 vCPUs (Intel Xeon), summing to 6.9 min.", "r²SCAN relaxation (22 atoms, 36 k-points, 20 steps): 3.2 min on 16 vCPUs (Intel Xeon).", "r²SCAN relaxation (22 atoms, 20 k-points, 16 steps): 6.9 min on 4 vCPUs (Intel Xeon).", "r²SCAN single point with band energies (22 atoms, 36 k-points, bands at 62 k-points): 55 s on 16 vCPUs (Intel Xeon).", "r²SCAN single point with band energies (22 atoms, 36 k-points, bands at 18 k-points): 95 s on 4 vCPUs (Intel Xeon).", "r²SCAN+SOC single point with band energies (22 atoms, 20 k-points, bands at 12 k-points): 3.1 min on 16 vCPUs (Intel Xeon).", "Together these used 3.0 vCPU-hours."]}}